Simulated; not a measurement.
{"formula": "Mg4Au3", "space_group": "R-3m", "property": "Bader charges", "method": {"name": "r²SCAN, with Bader's analysis of the density", "program": "our DFT code", "known_error": "In our tests on over 100 crystals, our DFT code's and VASP's mean charges of an element differed by 0.01 e in the median, and by about 0.3 e at most, in perchlorates, where our DFT code's match a calculation with all the electrons."}, "notes": ["Sites are numbered by element in the order of the structure's list, and are given only where an element's atoms differ by 0.05 e or more.", "A Bader charge is not an oxidation state: in a salt it's usually smaller, and in an alloy it also counts how the atoms share the space.", "Our own script averages the atoms' charges, and gives any maximum of the density on a bond between two like atoms of a non-metal or metalloid to those atoms.", "Electrons between the atoms, as in an electride, count as an atom's unless the density has a maximum there.", "The values leave out spin–orbit coupling."], "values": {"mean_charges_e": {"Mg": 1.58, "Au": -2.1}, "charges_of_unlike_sites_e": {"Au1": -1.7, "Au2": -2.3}, "mean_basin_volumes_Å3": {"Mg": 6.5, "Au": 36.0}}, "structure": {"cell": {"a": 4.584, "c": 22.065}, "sites": [["Mg", "6c", 0, 0, 0.1273], ["Mg", "6c", 0, 0, 0.3781], ["Au", "3a", 0, 0, 0], ["Au", "6c", 0, 0, 0.2505]], "relaxed_in": "r²SCAN", "starting_structure": "a calculated one from the Alexandria database"}, "ground_state": {"method": "r²SCAN", "program": "our DFT code", "energy_above_hull_meV_per_atom": 4, "magnetic_order": "none"}, "run_times": {"this_property": ["Our DFT code, r²SCAN single point with Bader charges (7 atoms, 864 k-points): 19 s on 4 vCPUs (AMD EPYC)."]}}